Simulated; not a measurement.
{"formula": "LuBiO3", "space_group": "C2/c", "property": "point defect", "of": {"defect": "interstitial Bi"}, "method": {"name": "r²SCAN supercell at one k-point, searched from several starting structures in PBEsol, corrected for its size, and set against HSE06's band edges", "program": "VASP 6.6.1, with our DFT code for the band edges and the permittivity, and pydefect 0.10.1 for the correction"}, "notes": ["Charges from +3 to −1 were calculated, in a supercell of 60 atoms whose images lie 10.3 Å apart. There, at one mean-value k-point, away from Γ, VASP relaxed 18 defect structures with PBEsol, and then, with r²SCAN, the best at each charge that the defect held. A relaxation stops, often at its first step in the second functional, once it is predicted to gain under 4 meV more in the first or 8 meV in the second, and that gain is counted. One that runs out of steps may have up to 50 meV left. The size correction (after Kumagai and Oba) uses a static permittivity of 14 to 41 by axis.", "The band edges are HSE06's, by our DFT code, 4.1 eV apart. Aligned by the mean electrostatic potential, HSE06's valence-band top lies 0.59 eV below r²SCAN's, and its conduction-band bottom 0.20 eV above r²SCAN's, whose gap is 3.32 eV with the supercell's settings. These values leave out spin–orbit coupling, which narrows the ground state's gap by 0.31 eV. Unless it is said below, a deep level stays put while those edges move, so its depth changes by that edge's shift.", "Each charge's spin was chosen at a k-point that splits degenerate levels, and in PBEsol unless another came close there, so a higher one may be the true one. Only its likeliest places were calculated, so a lower one may have been missed. Only the nearest neighbours are listed, so longer bonds may be left out.", "The remaining notes are on the crystal's structure and ground state.", "With spin–orbit coupling a gap in r²SCAN is usually too narrow, so it needn't be nearer the real one than the gap without."], "caution": "Some of these results are doubtful; see the notes after them.", "structure": {"cell": {"a": 10.25, "b": 6.096, "c": 10.459, "beta": 108.45}, "sites": [["Lu", "4c", 0.25, 0.25, 0], ["Lu", "4e", 0, 0.2497, 0.25], ["Bi", "8f", 0.1362, 0.1689, 0.6347], ["O", "8f", 0.0774, 0.1713, 0.0792], ["O", "8f", 0.1489, 0.0356, 0.8274], ["O", "8f", 0.1673, 0.4593, 0.368]], "relaxed_in": "r²SCAN", "starting_structure": "a calculated one from the Alexandria database"}, "values": {"stable_charges": null, "transition_levels": null, "formation_energy_with_fermi_level_at_valence_band_top_eV": null, "formation_energy_with_fermi_level_in_mid_gap_eV": null}, "ground_state": {"method": "r²SCAN", "program": "our DFT code", "energy_above_hull_meV_per_atom": 31, "magnetic_order": "none"}, "notes_on_the_results": {"notes": ["The defect's levels aren't settled, since at a charge of +3, +2 and −1 the whole cell rearranged. Started from the same rearrangement, the perfect supercell gains nothing that matters in PBEsol, so the rearrangement is the defect's own, and reaches too far for this cell.", "The study goes on without counting those runs of the defect, so none of the numbers below is settled. That leaves no calculated state at a charge of −1, though one there may be stable. It may lie far lower, so any formation energy below may be far too high, and any charge beyond those that were calculated is a guess. As the Fermi level rises through the gap, the defect's charge goes from +3 to +1, then 0. (+3/+1) lies 2.14 eV above the valence-band top and 1.96 eV below the conduction-band bottom. It takes more than one electron at once (negative U), and there the charge +2 lies 0.17 eV higher. (+1/0) lies 3.29 eV above the valence-band top and 0.81 eV below the conduction-band bottom.", "At a charge of +3, it has 4 O at 2.15 to 2.52 Å, and one Bi atom has moved 0.9 Å away from it. At a charge of +1, it has 4 O at 2.22 to 2.68 Å, and one Bi atom has moved 1.3 Å away from it. At a charge of 0, with one unpaired electron and 55% of the atoms' spin on one Bi, it has 4 O at 2.31 to 2.73 Å and 1 Bi at 2.79 Å, and one Bi atom has moved 1.3 Å away from it.", "Formation energy, not settled: 3.62 eV with the Fermi level in mid-gap (−2.53 eV at the valence-band top and 5.04 eV at the conduction-band bottom), under the conditions of growth that favour the defect most, with a chemical potential, counted from the element at 0 K, of 0.00 eV for Bi, in equilibrium with elemental Bi. Under the conditions that favour it least, it costs 1.56 eV more. Where the energy is below zero, the defect would form until it had moved the Fermi level. These energies put the crystal 31 meV per atom above its competing phases of other formulas, so it is taken as level with them, which narrows the chemical potentials' range or fixes them.", "At a charge of +2 the defect can capture an electron from the conduction-band bottom, which frees 2.13 eV. Its luminescence isn't settled, since its levels aren't, so these numbers are only for information. The atoms then rearrange, by 81.1 amu^½ Å in mass-weighted distance, and give 1.15 eV to phonons, so the emission peaks at 0.97 eV. Of that relaxation, 0.29 eV is the correction for the cell's size, mostly for the ions' polarisation beyond it. The motion and its forces are only those within the cell. An atom moves by 1.5 Å or more, so that distance is too long if a like site lies nearer. By the forces that set off that motion, the phonons' mean energy is 31 meV, and so the Huang–Rhys factor is 37. That makes the band 0.45 eV wide at half its height in the cold, and 0.61 eV at 300 K. The two states' parabolas cross 0.21 eV up, which is the classical barrier to capture without light. Any error in HSE06's gap passes into these energies. This capture is at the level (+2/+1), 1.97 eV above the valence-band top and 2.13 eV below the conduction-band bottom. That isn't among the levels above, since the state at a charge of +2 misses being stable by 0.17 eV where it comes nearest. In that state, with one unpaired electron and 41% of the atoms' spin on one Bi, it has 4 O at 2.19 to 2.47 Å, and one Bi atom has moved 0.8 Å away from it.", "At a charge of +3, +2 and −1 at least one starting structure didn't settle, or rearranged the whole cell, and is left out. The search stops at a charge of +3, though the defect has more electrons to lose. So a level may be missing, and the formation energy too high where the Fermi level is low.", "These further numbers aren't settled. States at a charge of +3, +2 and −1 aren't counted, since the whole cell rearranged. If they are counted, then by r²SCAN's own states, at +3, +2, +1, 0 and −1, (+3/+1) lies 1.74 eV below the conduction-band bottom, (+1/−1) lies 0.97 eV below the conduction-band bottom and the uncounted state at a charge of +2 misses being stable by 0.27 eV. The formation energy in mid-gap is then 3.18 eV, under the conditions of growth that favour the defect most.", "The remaining notes are on the crystal's structure and ground state.", "The crystal's relaxation began in space group Cc with 20 atoms in the primitive cell, and ended within 0.03 Å of the higher symmetry of space group C2/c.", "Without spin–orbit coupling, a wide gap in r²SCAN of an oxide of Bi is typically within about 10% of the measured edge of absorption."], "on_the_method": {"known_error": "This sort of defect wasn't checked systematically, but donors' levels deeper than 0.1 eV were 0.4 eV from measured ones on average, and anion vacancies' 0.6 eV; formation energies were 0.5 eV off for Schottky and Frenkel pairs, nearly all in halides, and a like calculation of neutral oxygen vacancies was 0.8 eV off."}}, "run_times": {"this_property": ["Our DFT code, r²SCAN single point (20 atoms, 32 k-points): 19 s on 4 vCPUs (Intel Xeon).", "Our DFT code, r²SCAN single point (20 atoms, 120 k-points): 14 s on 16 vCPUs (AMD EPYC).", "Our DFT code, HSE06 single point with band energies (20 atoms, 18 k-points, bands at 4 k-points): 99 s on 16 vCPUs (AMD EPYC).", "Our DFT code, r²SCAN single point with band energies (20 atoms, 64 k-points, bands at 4 k-points): 33 s on 4 vCPUs (Intel Xeon).", "Our DFT code, r²SCAN DFPT Γ-point phonons, permittivity and Born charges with their ground state (20 atoms, 32 k-points, further k-points of its own for the field's response): 71 s on 16 vCPUs (AMD EPYC).", "Our DFT code, r²SCAN DFPT Γ-point phonons with their ground state (20 atoms, 108 k-points): 2.6 min on 16 vCPUs (AMD EPYC).", "pydefect, finite-size charge corrections, 26 runs: 2 to 3 s each on 4 vCPUs, summing to 54 s.", "Its runs, timed or not, include those on the perfect crystal, and any on an element, but not those behind its hull of competing phases."]}}